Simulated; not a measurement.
{"formula": "SrAl2O4", "space_group": "P2_1", "property": "relaxed structure and ground state", "method": {"name": "r²SCAN", "program": "ABINIT 10.8.3", "in_general": "The crystal is relaxed with density functional theory in ABINIT, a plane-wave PAW code, using r²SCAN, a meta-GGA functional, with spin. DFT starts from a learned potential's guess (PET-MAD or PET-OMat) where that lies near the starting structure, and from the starting structure too where the guess goes far. A few collinear magnetic orders are tried wherever a moment survives, and the relaxation keeps the starting symmetry unless such an order lowers it. All this is at 0 K, for perfectly ordered crystals, without zero-point energy, spin–orbit coupling, a Hubbard U or long-range dispersion forces. ABINIT's PAW files are the JTH set, which was made with PBE.", "caveats": ["With this program's PAW files, the formation energies of some oxides, nitrides and fluorides lay 0.04 to 0.07 eV per atom from another program's in tests."]}, "values": {"volume_Å3_per_atom": 13.7, "density_g_per_cm3": 3.56, "formation_energy_eV_per_atom": -3.313, "band_gap_eV": 4.92, "least_direct_gap_eV": 5.0, "magnetic_order": "none"}, "structure": {"cell": {"a": 5.164, "b": 8.809, "c": 8.447, "beta": 93.52}, "sites": [["Sr", "2a", 0.1992, 0, 0.0301], ["Sr", "2a", 0.2517, 0.9928, 0.4894], ["Al", "2a", 0.2001, 0.3229, 0.32], ["Al", "2a", 0.2223, 0.3246, 0.7083], ["Al", "2a", 0.2712, 0.6545, 0.2001], ["Al", "2a", 0.2882, 0.6618, 0.81], ["O", "2a", 0.0626, 0.1982, 0.8287], ["O", "2a", 0.0978, 0.8275, 0.7941], ["O", "2a", 0.1013, 0.5092, 0.7323], ["O", "2a", 0.1184, 0.2746, 0.5131], ["O", "2a", 0.3441, 0.5027, 0.3286], ["O", "2a", 0.354, 0.6059, 0.0083], ["O", "2a", 0.4083, 0.1768, 0.2684], ["O", "2a", 0.4368, 0.8218, 0.2637]], "relaxed_in": "r²SCAN", "starting_structure": "a measured one from the Crystallography Open Database", "before_relaxation": {"space_group": "P2_1", "cell": {"a": 5.163, "b": 8.816, "c": 8.447, "beta": 93.42}, "sites": [["Sr", "2a", 0.202, 0, 0.0292], ["Sr", "2a", 0.2507, 0.9929, 0.4905], ["Al", "2a", 0.2025, 0.3222, 0.3191], ["Al", "2a", 0.2236, 0.3244, 0.7087], ["Al", "2a", 0.2713, 0.6535, 0.2003], ["Al", "2a", 0.2842, 0.6615, 0.8105], ["O", "2a", 0.064, 0.1959, 0.826], ["O", "2a", 0.094, 0.8239, 0.794], ["O", "2a", 0.102, 0.5089, 0.735], ["O", "2a", 0.124, 0.2739, 0.513], ["O", "2a", 0.345, 0.4999, 0.327], ["O", "2a", 0.349, 0.6049, 0.01], ["O", "2a", 0.411, 0.1769, 0.264], ["O", "2a", 0.436, 0.8189, 0.265]]}}, "measured": ["Measured at an unlisted temperature: a = 5.163 Å, b = 8.816 Å, c = 8.447 Å and β = 93.42° (Zeitschrift für anorganische und allgemeine Chemie, 1981; COD 2002284). The relaxed volume is 0.1% smaller. In the measured cell, the relaxed fractional coordinates put every atom within 0.05 Å of its measured place."], "notes_on_the_results": {"notes": ["Relaxed SrAl₂O₄: space group P2_1, 28 atoms in the primitive cell, 13.70 Å³ per atom, 3.56 g/cm³", "Neighbours: Sr1 has 8 O at 2.51 to 3.24 Å and 4 Al at 3.23 to 3.38 Å [2 more O at 3.57 to 3.63 Å]. Sr2 has 7 O (6 at 2.52 to 2.71 and 1 at 3.10 Å) [2 more O at 3.52 to 3.58 Å]. Al1, Al2, Al3 and Al4 have 4 O at 1.74 to 1.77 Å [AlO₄ tetrahedron, angles 102 to 115°]. O1, O2 and O6 have 2 Al at 1.75 to 1.77 Å (119 to 140° apart) and 2 Sr (1 at 2.51 to 2.54 and 1 at 3.00 to 3.24 Å). O3, O4, O7 and O8 have 2 Al at 1.74 to 1.77 Å (121 to 137° apart) and 2 Sr at 2.54 to 2.75 Å. O5 has 2 Al at 1.75 Å (126° apart) and 1 Sr at 2.52 Å. The shortest Al–Al distance is 3.04 Å and Sr–Sr 3.87 Å.", "Formation energy: −3.313 eV per atom, from fcc Sr (space group Fm-3m, ferromagnetic in r²SCAN, unlike the real metal; the moments lower it by about 8 meV per atom), fcc Al (space group Fm-3m) and O₂ molecules.", "Magnetism: no moments survive from a start with parallel spins.", "Band gap (r²SCAN): 4.92 eV, indirect, from the zone-boundary point k = (0.5, 0, 0) to Γ. The least direct gap is 5.00 eV, at Γ. Here k is in the reciprocal axes of the conventional cell."]}, "run_times": {"this_calculation": ["The learned potential PET-MAD, first guess at the structure, which DFT may not use (28 atoms): 14 s on 4 vCPUs (Intel Xeon).", "ABINIT, r²SCAN single point, 2 runs (28 atoms): 6.5 min (12 k-points, spin-polarised, light settings) and 7.8 min (54 k-points) on 16 vCPUs (AMD EPYC).", "The learned potential PET-OMat, finite-difference Hessian to precondition DFT's relaxation (28 atoms): 14 s on 4 vCPUs (Intel Xeon).", "ABINIT, r²SCAN relaxation (28 atoms, 12 k-points, 3 steps): 11 min on 16 vCPUs (AMD EPYC).", "ABINIT, r²SCAN single point with band energies (28 atoms, 24 k-points, bands at 97 k-points): 13 min on 16 vCPUs (AMD EPYC).", "Together these used 10 vCPU-hours."]}}